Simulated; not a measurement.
{"material": "amorphous Hf₀.₇Ta₀.₃O₂.₁₅ on monolayer MoS₂", "family": "amorphous insulators on monolayer channels", "design": {"channel": "MoS2", "host": "Hf", "guest": "Ta", "share": 0.3, "nitrogen": 0}, "what": "one cell of amorphous Hf₀.₇Ta₀.₃O₂.₁₅", "formula": "Hf23Ta10O71", "method": "Quenched from the melt with the learned potential PET-MAD, which also gave the vibrations, and relaxed with its cell in r²SCAN (our DFT code). The gap with vibrations is from one snapshot, so its difference from the gap at rest is noisy. A gap is at Γ. It passes over one filled level for every 20 anions, and up to as many empty ones that are spread over fewer than ten atoms. The optical permittivity is from r²SCAN in VASP.", "check_against_measurements": {"summary": "This method failed its check, against 20 barriers for holes by photoemission on MoS₂ and WS₂ of one or more layers. A change of insulator was 1.31 eV off (root mean square), where 0.5 was allowed and predicting no change gives 1.28. The values were 1.0 eV off, and the worst, one each of TiO₂ and ZnO, 2.5 eV. Three changes of channel on silica were 0.95 eV off, against 0.57. Six conduction edges by internal photoemission were from 0.4 eV too low to 1.4 eV too high. These figures are from before hydrogen was tethered to the anions in the melt. The channel's gap, which the barrier for electrons subtracts, is unchecked, as are the density, the permittivity and the bonds.", "properties": {}}, "caveats": ["By our own rule, a cell is partly crystallised if its cations' strongest Bragg peak is over half a perfect crystal's. Glassy ones have 0.15 to 0.4 of it, and some lie between.", "The hybrid's gaps of these glasses can miss those of real films by about 2 eV either way. Silica's is 9.9 eV against a measured 8.9 (Afanas'ev and Stesmans, 2000)."], "quench_ps": 13.8, "partly_crystallised": false, "density_g_cm3": 8.446, "optical_permittivity_zz": 4.211, "gap_ev": {"r2scan": 4.407, "hse06": 5.514, "dielectric_dependent_pbe0": 6.166, "dielectric_dependent_pbe0_with_vibrations": 5.679}, "cations": {"Hf": {"anions_around": 6.478, "median_bond_angstrom": 2.12}, "Ta": {"anions_around": 5.8, "median_bond_angstrom": 1.954}}, "largest_force_left_ev_angstrom": 0.041, "structure_from_learned_potential": {"lattice_angstrom": [[11.206, 0.0, 0.0], [0.0, 11.206, 0.0], [0.0, 0.0, 11.206]], "sites_fractional": [["O", 0.7983, 0.7379, 0.9449], ["Hf", 0.77, 0.164, 0.1924], ["Hf", 0.5496, 0.3131, 0.0437], ["Hf", 0.7151, 0.383, 0.5525], ["O", 0.2085, 0.2535, 0.7931], ["O", 0.8391, 0.7904, 0.2374], ["O", 0.1707, 0.7359, 0.6285], ["Hf", 0.7323, 0.8517, 0.0854], ["Hf", 0.259, 0.3005, 0.9793], ["Ta", 0.2809, 0.7658, 0.2997], ["O", 0.4263, 0.3765, 0.7549], ["O", 0.4738, 0.4805, 0.2788], ["Hf", 0.8713, 0.0613, 0.582], ["Ta", 0.3316, 0.7223, 0.5902], ["O", 0.8053, 0.5268, 0.0838], ["O", 0.6937, 0.3377, 0.1485], ["O", 0.1095, 0.8395, 0.3064], ["O", 0.0847, 0.4923, 0.682], ["Hf", 0.5205, 0.2191, 0.7716], ["O", 0.6495, 0.2351, 0.8971], ["Ta", 0.4985, 0.0233, 0.0087], ["Hf", 0.7379, 0.9, 0.3766], ["O", 0.3084, 0.8317, 0.4502], ["O", 0.8449, 0.1851, 0.0191], ["O", 0.2709, 0.354, 0.5559], ["O", 0.6313, 0.6884, 0.1001], ["O", 0.3263, 0.5957, 0.0832], ["O", 0.7405, 0.557, 0.8036], ["O", 0.7844, 0.0577, 0.7511], ["Hf", 0.5453, 0.5167, 0.757], ["O", 0.5596, 0.3407, 0.4835], ["O", 0.579, 0.466, 0.9504], ["Ta", 0.2356, 0.9014, 0.9756], ["O", 0.4477, 0.7152, 0.2724], ["O", 0.3388, 0.0383, 0.0443], ["O", 0.6409, 0.3615, 0.7113], ["O", 0.1929, 0.9954, 0.8369], ["Hf", 0.821, 0.2107, 0.8437], ["O", 0.9749, 0.9375, 0.7233], ["O", 0.6579, 0.9196, 0.9275], ["O", 0.8389, 0.5194, 0.5908], ["O", 0.3639, 0.5883, 0.7072], ["Ta", 0.5664, 0.168, 0.4556], ["O", 0.7636, 0.2106, 0.5523], ["O", 0.1346, 0.1982, 0.0641], ["O", 0.3005, 0.8282, 0.1419], ["Hf", 0.0809, 0.2789, 0.2157], ["O", 0.0421, 0.9679, 0.5101], ["O", 0.4321, 0.8299, 0.6619], ["Hf", 0.7626, 0.6907, 0.5801], ["O", 0.9011, 0.3071, 0.2467], ["O", 0.7092, 0.4883, 0.3691], ["Ta", 0.259, 0.2231, 0.4575], ["O", 0.9418, 0.5252, 0.2905], ["O", 0.8649, 0.0379, 0.3927], ["O", 0.0533, 0.6713, 0.1229], ["O", 0.1327, 0.1491, 0.3512], ["O", 0.609, 0.5725, 0.5883], ["O", 0.7403, 0.9872, 0.2048], ["Hf", 0.309, 0.4754, 0.2235], ["O", 0.8121, 0.8823, 0.5493], ["O", 0.2316, 0.4561, 0.8962], ["O", 0.2264, 0.1188, 0.5878], ["O", 0.6681, 0.7334, 0.4243], ["O", 0.9961, 0.5621, 0.8973], ["Hf", 0.4532, 0.7286, 0.0796], ["Hf", 0.0335, 0.0009, 0.3368], ["Hf", 0.9945, 0.0681, 0.0203], ["Ta", 0.8041, 0.4493, 0.2355], ["O", 0.4109, 0.8487, 0.9407], ["O", 0.6075, 0.0, 0.4297], ["Hf", 0.545, 0.5918, 0.3943], ["O", 0.8866, 0.3628, 0.7824], ["O", 0.2164, 0.3449, 0.3234], ["Hf", 0.1419, 0.5929, 0.9989], ["O", 0.586, 0.1379, 0.0998], ["Hf", 0.0153, 0.8107, 0.594], ["O", 0.9659, 0.1049, 0.1966], ["O", 0.3919, 0.6122, 0.4789], ["O", 0.5462, 0.6743, 0.8789], ["Hf", 0.2548, 0.4379, 0.7156], ["O", 0.5268, 0.1375, 0.6176], ["O", 0.0, 0.1722, 0.6331], ["Hf", 0.8274, 0.8772, 0.815], ["O", 0.1093, 0.9424, 0.0734], ["O", 0.3799, 0.346, 0.109], ["O", 0.0006, 0.1451, 0.8586], ["O", 0.8771, 0.939, 0.9825], ["O", 0.2093, 0.6167, 0.308], ["O", 0.193, 0.7478, 0.9234], ["Ta", 0.1262, 0.1197, 0.7329], ["O", 0.5447, 0.8959, 0.118], ["O", 0.9056, 0.7129, 0.7109], ["O", 0.1516, 0.4193, 0.1137], ["Hf", 0.5377, 0.8489, 0.802], ["Ta", 0.9339, 0.5199, 0.7482], ["Hf", 0.985, 0.6969, 0.2808], ["O", 0.4971, 0.0344, 0.8322], ["O", 0.6788, 0.2045, 0.3338], ["O", 0.4028, 0.1706, 0.3962], ["O", 0.9364, 0.7137, 0.465], ["O", 0.4221, 0.2258, 0.932], ["O", 0.6872, 0.7968, 0.7177], ["Ta", 0.7062, 0.596, 0.9644]]}, "structure_after_r2scan": {"lattice_angstrom": [[11.043, -0.019, 0.063], [-0.019, 11.237, 0.131], [0.063, 0.131, 11.173]], "sites_fractional": [["O", 0.8025, 0.7395, 0.9382], ["Hf", 0.7724, 0.1616, 0.1914], ["Hf", 0.5501, 0.3105, 0.0413], ["Hf", 0.7151, 0.3848, 0.5474], ["O", 0.2114, 0.2474, 0.7892], ["O", 0.8567, 0.8, 0.239], ["O", 0.1667, 0.7405, 0.64], ["Hf", 0.7419, 0.8513, 0.0819], ["Hf", 0.2587, 0.3041, 0.9745], ["Ta", 0.2933, 0.751, 0.3224], ["O", 0.4245, 0.3751, 0.7578], ["O", 0.4638, 0.4803, 0.2907], ["Hf", 0.8802, 0.0689, 0.5678], ["Ta", 0.3281, 0.7308, 0.6003], ["O", 0.8099, 0.5253, 0.0793], ["O", 0.6943, 0.3366, 0.1442], ["O", 0.1186, 0.8227, 0.3242], ["O", 0.0847, 0.4937, 0.6721], ["Hf", 0.5159, 0.2167, 0.7707], ["O", 0.6448, 0.2315, 0.8945], ["Ta", 0.4982, 0.023, 0.0143], ["Hf", 0.7398, 0.9033, 0.3743], ["O", 0.3073, 0.8422, 0.4608], ["O", 0.8429, 0.1771, 0.0119], ["O", 0.2667, 0.3392, 0.5537], ["O", 0.639, 0.6866, 0.0999], ["O", 0.3265, 0.5942, 0.0837], ["O", 0.7363, 0.5675, 0.7947], ["O", 0.7919, 0.0608, 0.7421], ["Hf", 0.5449, 0.5148, 0.7574], ["O", 0.5563, 0.3367, 0.487], ["O", 0.5839, 0.4646, 0.9463], ["Ta", 0.2295, 0.901, 0.0115], ["O", 0.4625, 0.7151, 0.2719], ["O", 0.3397, 0.0341, 0.0657], ["O", 0.6422, 0.3617, 0.7098], ["O", 0.1638, 0.0075, 0.8855], ["Hf", 0.8174, 0.2126, 0.8369], ["O", 0.9922, 0.9495, 0.7138], ["O", 0.6648, 0.9231, 0.9254], ["O", 0.8361, 0.5236, 0.5888], ["O", 0.3646, 0.5842, 0.698], ["Ta", 0.5635, 0.1666, 0.4549], ["O", 0.7736, 0.2182, 0.5437], ["O", 0.1366, 0.1994, 0.0591], ["O", 0.3014, 0.8177, 0.1594], ["Hf", 0.0785, 0.2734, 0.2129], ["O", 0.0407, 0.9714, 0.4904], ["O", 0.4247, 0.8373, 0.6751], ["Hf", 0.7612, 0.6943, 0.5823], ["O", 0.8989, 0.3055, 0.2473], ["O", 0.7037, 0.4867, 0.3658], ["Ta", 0.25, 0.2085, 0.458], ["O", 0.9388, 0.5205, 0.2959], ["O", 0.865, 0.0439, 0.379], ["O", 0.0453, 0.6622, 0.1215], ["O", 0.1346, 0.1355, 0.3399], ["O", 0.6014, 0.5737, 0.5845], ["O", 0.7411, 0.9849, 0.1993], ["Hf", 0.303, 0.4691, 0.2241], ["O", 0.8185, 0.8886, 0.5483], ["O", 0.2264, 0.4576, 0.8879], ["O", 0.2307, 0.102, 0.5941], ["O", 0.6714, 0.7354, 0.424], ["O", 0.9962, 0.5688, 0.8905], ["Hf", 0.456, 0.7264, 0.081], ["Hf", 0.0354, 0.989, 0.3109], ["Hf", 0.0024, 0.0698, 0.0109], ["Ta", 0.8032, 0.4474, 0.2329], ["O", 0.405, 0.8524, 0.9498], ["O", 0.6068, 0.9994, 0.4299], ["Hf", 0.5437, 0.5935, 0.3959], ["O", 0.8857, 0.37, 0.7851], ["O", 0.209, 0.337, 0.3243], ["Hf", 0.1407, 0.593, 0.9973], ["O", 0.5865, 0.1366, 0.1017], ["Hf", 0.0167, 0.818, 0.5801], ["O", 0.9643, 0.1101, 0.1863], ["O", 0.3783, 0.6344, 0.4671], ["O", 0.5435, 0.6778, 0.8863], ["Hf", 0.2518, 0.4302, 0.7077], ["O", 0.5346, 0.1331, 0.6203], ["O", 0.0121, 0.1768, 0.6226], ["Hf", 0.8336, 0.8816, 0.8063], ["O", 0.1027, 0.947, 0.1176], ["O", 0.3801, 0.3488, 0.1059], ["O", 0.9957, 0.1576, 0.8499], ["O", 0.8903, 0.9354, 0.9731], ["O", 0.2053, 0.6079, 0.3106], ["O", 0.1872, 0.758, 0.9396], ["Ta", 0.122, 0.1109, 0.7354], ["O", 0.5506, 0.8917, 0.117], ["O", 0.9077, 0.7229, 0.7074], ["O", 0.1481, 0.4184, 0.1104], ["Hf", 0.5377, 0.8526, 0.8088], ["Ta", 0.9347, 0.5242, 0.7432], ["Hf", 0.9946, 0.689, 0.2854], ["O", 0.492, 0.0348, 0.8378], ["O", 0.6723, 0.2053, 0.3293], ["O", 0.3983, 0.1654, 0.3967], ["O", 0.9319, 0.7113, 0.4672], ["O", 0.4188, 0.2206, 0.9352], ["O", 0.6848, 0.8045, 0.716], ["Ta", 0.7095, 0.599, 0.9614]]}, "run_times": ["r²SCAN and HSE06 on the channel in our DFT code, 2 runs (3 to 12 atoms): 8 to 30 s each on 16 vCPUs (AMD EPYC, Intel Xeon).", "melt, quench and vibrations of the glass with PET-MAD, 6 runs (104 atoms): 1,465 to 3,469 s each on 4 vCPUs (AMD EPYC, Intel Xeon).", "r²SCAN relaxation of the glass in our DFT code, 6 runs (104 atoms): 164 to 480 s each on 16 vCPUs (AMD EPYC).", "levels of the glass in our DFT code, once with HSE06 and twice with dielectric-dependent PBE0, 6 runs (104 atoms): 425 to 805 s each on 16 vCPUs (AMD EPYC, Intel Xeon).", "melt and quench of the film with PET-MAD, 16 runs (119 atoms): 692 to 2,290 s each on 4 vCPUs (AMD EPYC, Intel Xeon).", "relaxation of the sheet on the film with PET-MAD and D3, 16 runs (155 atoms): 461 to 688 s each on 4 vCPUs (AMD EPYC).", "r²SCAN+rVV10 relaxation of the stack in our DFT code, 16 runs (155 atoms): 71 to 231 s each on 16 vCPUs (AMD EPYC, Intel Xeon)."]}